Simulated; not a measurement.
{"formula": "BaHgSe2", "space_group": "Pmc2_1", "property": "point defect", "of": {"defect": "interstitial Ba"}, "method": {"name": "HSE06 supercell at one k-point, with the atoms held where r²SCAN+rVV10 left them after a search in PBEsol, and corrected for its size", "program": "VASP 6.6.1, with our DFT code for the band gap and the permittivities, and pydefect 0.10.1 for the correction"}, "notes": ["Charges from +2 to 0 were calculated, in a supercell of 64 atoms whose images lie 11.6 Å apart. There, at one mean-value k-point, away from Γ, VASP relaxed seven defect structures with PBEsol, and then, with r²SCAN+rVV10, the best at each charge that the defect held. A relaxation stops, often at its first step in the second functional, once it is predicted to gain under 4 meV more in the first or 8 meV in the second, and that gain is counted. One that runs out of steps may have up to 50 meV left. The size correction (after Kumagai and Oba) uses a static permittivity of 13.6 to 16.4 by axis.", "Only its likeliest places were calculated, so a lower one may have been missed. Only the nearest neighbours are listed, so longer bonds may be left out.", "The remaining notes are on the crystal's structure and ground state.", "Without spin–orbit coupling, a narrow gap in r²SCAN+rVV10 of a compound of Sb, Te, Hg or Tl can be too wide as well as too narrow."], "caution": "Some of these results are doubtful; see the notes after them.", "structure": {"cell": {"a": 4.374, "b": 14.906, "c": 7.608}, "sites": [["Ba", "2a", 0, 0.1012, 0], ["Ba", "2a", 0, 0.3916, 0.3201], ["Hg", "2b", 0.5, 0.1433, 0.5066], ["Hg", "2b", 0.5, 0.3515, 0.8395], ["Se", "2a", 0, 0.2263, 0.621], ["Se", "2b", 0.5, 0.0164, 0.2755], ["Se", "2b", 0.5, 0.2603, 0.1116], ["Se", "2b", 0.5, 0.4701, 0.6113]], "relaxed_in": "r²SCAN+rVV10", "starting_structure": "a measured one from the Crystallography Open Database"}, "values": {"host_band_gap_eV": 1.56, "stable_charges": [2, 0], "further_charges_may_be_stable": true, "transition_levels": [{"charges": "+2/0", "above_valence_band_eV": 1.04, "below_conduction_band_eV": 0.52}]}, "ground_state": {"method": "r²SCAN+rVV10", "program": "our DFT code", "energy_above_hull_meV_per_atom": 0, "magnetic_order": "none"}, "notes_on_the_results": {"notes": ["VASP then ran HSE06 on four of the defect's structures and on the perfect cell, with the atoms held. Those are the states that were stable in r²SCAN or might become so, and the hybrid hasn't tested any other charge. The valence-band top is the perfect cell's highest level, moved by r²SCAN's step from its k-point to the true top, and the gap of 1.6 eV is HSE06's by our DFT code. These values leave out spin–orbit coupling, which narrows the ground state's gap by 0.08 eV.", "As the Fermi level rises through the gap, the defect's charge goes from +2 to 0. (+2/0) lies 1.04 eV above the valence-band top and 0.52 eV below the conduction-band bottom. It takes more than one electron at once (negative U), and there the charge +1 lies 0.20 eV higher. No negative state was found to be stable in the gap.", "Counting from the valence-band top, the study from r²SCAN+rVV10's energies, in the same gap, has (+2/0) at 0.92 eV.", "At a charge of +2, it has 7 Se at 3.23 to 3.41 Å, 2 Hg at 3.38 Å and 2 Ba at 3.59 to 3.66 Å, and 2 Hg atoms have moved 1.1 Å away from it. At a charge of 0, it has 7 Se at 3.17 to 3.61 Å, 2 Hg at 3.49 to 3.52 Å and 2 Ba at 3.70 to 3.75 Å, and one Hg atom has moved 1.6 Å away from it.", "No run was made at a negative charge, since the search stops where PBEsol shows no level of the defect's own for more electrons, so such a state isn't ruled out."], "on_the_method": {"known_error": "This sort of defect wasn't checked systematically, but donors' levels deeper than 0.1 eV were 0.3 eV from measured ones on average, and anion vacancies' 0.5 eV."}}, "run_times": {"this_property": ["Our DFT code, r²SCAN single point, 2 runs (16 atoms): 19 s (24 k-points) and 53 s (80 k-points) on 4 vCPUs (AMD EPYC).", "Our DFT code, r²SCAN single point with band energies (16 atoms, 24 k-points, bands at 44 k-points): 22 s on 16 vCPUs (Intel Xeon).", "Our DFT code, r²SCAN single point with band energies, 2 runs (16 atoms, 24 k-points): 22 s (bands at 7 k-points) and 26 s (bands at 8 k-points) on 4 vCPUs (AMD EPYC).", "Our DFT code, HSE06 single point with band energies (16 atoms, 30 k-points, bands at 2 k-points): 3.6 min on 32 vCPUs (Intel Xeon).", "Our DFT code, r²SCAN single point with band energies (16 atoms, 40 k-points, bands at 4 k-points): 28 s on 4 vCPUs (AMD EPYC).", "Our DFT code, r²SCAN DFPT Γ-point phonons, permittivity and Born charges with their ground state (16 atoms, 60 k-points, 180-point k-mesh for the density and further k-points of its own for the field's response): 4.5 min on 16 vCPUs (AMD EPYC).", "pydefect, finite-size charge corrections, 13 runs: 2 to 4 s each on 4 vCPUs, summing to 31 s.", "Its runs, timed or not, include those on the perfect crystal, and the semilocal search for the defect's structures."]}}